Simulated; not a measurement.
{"formula": "W3Mo", "space_group": "Cmmm", "property": "relaxed structure and formation energy", "method": {"name": "r²SCAN", "program": "dft", "known_error": "On alloys and other crystals with few anions or none in our tests, it missed measured formation enthalpies by 0.05 eV per atom and volumes by 1.5% on average. Its competing phases and elements may have used one too. Put on one zero, their energies agreed within 0.13 meV per atom in nine of ten, but about one magnetic run in fifty ended in another state."}, "notes": ["A learned potential took the relaxation's first steps, and DFT finished it. No distortion of lower symmetry was looked for, except any that an order of spins or orbitals brings, so the crystal may be unstable against one.", "The values with spin–orbit coupling rest on a further run, with no atom moved. All the others leave it out.", "The hull is built from a list of measured and predicted phases of these elements, in the same method. Most of those were relaxed by a learned potential and then loosely by DFT, which in a few left the potential's cell as it was.", "In our tests the cohesive energies of 22 transition metals missed by 0.4 eV per atom on average, and a compound carries its elements' errors in proportion.", "The states at the Fermi level are averaged over about 0.1 eV.", "A label such as W1 counts that element's sites, in the structure's order.", "The formation energy is relative to bcc W and bcc Mo."], "caution": "Some of these results are doubtful; see the notes after them.", "values": {"formation_energy_eV_per_atom": 0.001, "energy_above_hull_meV_per_atom": 5, "cohesive_energy_eV_per_atom": 7.38, "band_gap_eV": 0.0, "states_at_fermi_level_per_eV_per_atom": 0.41, "unenhanced_sommerfeld_coefficient_mJ_per_K2_per_mol_of_atoms": 0.96, "density_g_per_cm3": 16.96, "volume_Å3_per_atom": 15.84, "magnetic_order": "none", "formation_energy_with_spin_orbit_eV_per_atom": 0.006, "band_gap_with_spin_orbit_eV": 0.0, "states_at_fermi_level_with_spin_orbit_per_eV_per_atom": 0.38, "dimensions_of_bonding": 3, "is_polar": false, "nearest_neighbours_Å": {"W–Mo": 2.74, "W–W": 2.74}, "neighbours": {"W1": "14 W (8 at 2.74, 2 at 3.16 and 4 at 3.17 Å)", "W2": "4 Mo (2 at 2.74 and 2 at 3.16 Å) and 10 W (6 at 2.74, 2 at 3.16 and 2 at 3.17 Å)", "Mo": "8 W (4 at 2.74 and 4 at 3.16 Å) and 6 Mo (4 at 2.74 and 2 at 3.16 Å)"}, "lowest_mixture_of_other_formulas": [{"formula": "W7Mo", "space_group": "R-3m", "share_of_atoms": 0.667, "formation_energy_eV_per_atom": -0.003, "structure_is_from": "Alexandria"}, {"formula": "WMo", "space_group": "Pm-3m", "share_of_atoms": 0.333, "formation_energy_eV_per_atom": -0.008, "structure_is_from": "OQMD"}], "energy_above_that_mixture_meV_per_atom": 5}, "structure": {"cell": {"a": 3.164, "b": 4.476, "c": 8.95}, "sites": [["W", "2a", 0, 0, 0], ["W", "4l", 0, 0.5, 0.2504], ["Mo", "2d", 0, 0, 0.5]], "relaxed_in": "r²SCAN", "before_relaxation": {"source": "a calculated one from the Alexandria database", "space_group": "Cmmm", "cell": {"a": 3.187, "b": 4.488, "c": 9}, "sites": [["W", "2a", 0, 0, 0], ["W", "4l", 0, 0.5, 0.2506], ["Mo", "2d", 0, 0, 0.5]]}}, "notes_on_the_results": {"notes": ["Another structure of this formula, one from OQMD in space group Fm-3m, lies 3 meV per atom below the crystal, which counts as a tie, and has nearly the same volume.", "No lower state came from starting with parallel or opposed spins."]}, "run_times": {"relaxation_and_ground_state": ["The learned potential PET-MAD, first guess at the structure, which DFT may not use (4 atoms): 16 s on 4 vCPUs (AMD EPYC).", "r²SCAN single point, 12 runs: from 6 s (4 atoms, 144 k-points, spin-polarised) to 26 s (8 atoms, 288 k-points, spin-polarised, light settings) on 4 vCPUs (AMD EPYC), summing to 2.4 min.", "r²SCAN relaxation (4 atoms, 576 k-points, 6 steps): 12 s on 4 vCPUs (AMD EPYC).", "r²SCAN relaxation (4 atoms, 3,456 k-points, 5 steps): 15 s on 16 vCPUs (AMD EPYC).", "r²SCAN single point with band energies (4 atoms, 784 k-points, bands at 556 k-points): 16 s on 4 vCPUs (AMD EPYC).", "r²SCAN single point with density of states (4 atoms, 3,087 k-points): 8 s on 16 vCPUs (AMD EPYC).", "r²SCAN+SOC single point with density of states (4 atoms, 3,087 k-points): 25 s on 16 vCPUs (AMD EPYC).", "Together these used 25 vCPU-minutes."]}}